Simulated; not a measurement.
{"formula": "RbV2O6H", "space_group": "C2/c", "property": "Bader charges", "method": {"name": "r²SCAN, with Bader's analysis of the density", "program": "our DFT code", "known_error": "In our tests on over 100 crystals, our DFT code's and VASP's mean charges of an element differed by 0.01 e in the median, and by about 0.3 e at most, in perchlorates, where our DFT code's match a calculation with all the electrons."}, "notes": ["Sites are numbered by element in the order of the structure's list, and are given only where an element's atoms differ by 0.05 e or more.", "A Bader charge is not an oxidation state: in a salt it's usually smaller, and in an alloy it also counts how the atoms share the space.", "Our own script averages the atoms' charges, and gives any maximum of the density on a bond between two like atoms of a non-metal or metalloid to those atoms.", "The remaining notes are on the crystal's structure and ground state.", "In a chromate or an alkali metal's vanadate, the gap in r²SCAN can be too wide, as four were by 15 to 23% in our tests."], "caution": "The crystal's structure or ground state is in some doubt; see the notes after the results.", "structure": {"cell": {"a": 9.701, "b": 13.199, "c": 5.843, "beta": 105.68}, "sites": [["Rb", "4e", 0, 0.1596, 0.25], ["V", "8f", 0.2018, 0.4378, 0.1947], ["O", "8f", 0.1164, 0.0608, 0.7217], ["O", "8f", 0.1453, 0.3247, 0.127], ["O", "8f", 0.1452, 0.5204, 0.9454], ["H", "4e", 0, 0.9331, 0.25]], "relaxed_in": "r²SCAN", "starting_structure": "a calculated one from the Alexandria database"}, "values": {"mean_charges_e": {"Rb": 0.91, "V": 2.27, "O": -1.02, "H": 0.67}, "charges_of_unlike_sites_e": {"O1": -1.11, "O2": -0.87, "O3": -1.09}, "mean_basin_volumes_Å3": {"Rb": 27.9, "V": 7.8, "O": 18.8, "H": 1.2}}, "ground_state": {"method": "r²SCAN", "program": "our DFT code", "energy_above_hull_meV_per_atom": 81, "magnetic_order": "none"}, "notes_on_the_results": {"notes": ["The basins leave out 13% of the cell, where the density is under 0.001 electrons per bohr³.", "The remaining notes are on the crystal's structure and ground state.", "The crystal's relaxation moved far from the starting structure.", "Started from a learned potential's guess instead, DFT relaxes the crystal into another form, with space group C2/c and 16.33 Å³ per atom, which is 20 meV per atom lower, and which the energy above the hull doesn't count."]}, "run_times": {"this_property": ["Our DFT code, r²SCAN single point with Bader charges (20 atoms, 135 k-points): 16 s on 16 vCPUs (Intel Xeon)."]}}